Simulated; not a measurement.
{"formula": "Bi2NiAlO6", "space_group": "R3", "property": "refractive index and optical absorption", "method": {"name": "r²SCAN+U by independent particles, moved to HSE06's gap, without excitons, local fields, phonons or spin–orbit coupling", "program": "dft", "known_error": "We have no test on magnets, and in our tests on 54 other crystals with direct gaps over 1.2 eV, it missed the refractive index measured below the gap by 3% on average."}, "notes": ["Those differ slightly, which adds to the error of any difference between the runs, and can by itself fail a check.", "HSE06 can hold up moments and open a false gap in a compound that is really a metal, as many with one d electron or a mixed valence are.", "The onsets share the error of HSE06's gap. In our tests on 44 magnetic insulators of 3d metals, HSE06 missed the measured gap, mostly an edge of absorption, by 0.7 eV on average, and was usually too wide.", "The remaining notes are on the crystal's structure and ground state.", "In our tests on oxides of divalent Mn or Ni, the gap in r²SCAN with a U was mostly too narrow, by up to 1.8 eV.", "r²SCAN+U can choose the wrong magnetic order, or give one to a crystal that really has none."], "caution": "Some of these results are doubtful; see the notes after them.", "structure": {"cell": {"a": 5.437, "c": 13.772}, "sites": [["Bi", "3a", 0, 0, 0], ["Bi", "3a", 0, 0, 0.5083], ["Al", "3a", 0, 0, 0.2238], ["Ni", "3a", 0, 0, 0.7253], ["O", "9b", 0.0991, 0.3367, 0.2909], ["O", "9b", 0.0914, 0.7271, 0.797]], "relaxed_in": "r²SCAN+U (U = 2.4 eV on Ni)", "starting_structure": "a guess, made by putting other elements into a known structure and scaling its cell"}, "values": {"refractive_index_at_long_wavelengths": 2.81, "electronic_permittivity": 7.92, "refractive_index_at_589_nm": 1.86, "refractive_index_at_589_nm_by_polarisation": {"across c": 1.88, "along c": 2.29}, "birefringence_at_long_wavelengths": 0.518, "birefringence_at_589_nm": 0.762, "abbe_number": null, "onset_of_direct_absorption_at_1_per_μm_eV": 1.23, "onset_above_band_gap_eV": 0.29, "onset_of_direct_absorption_at_10_per_μm_eV": 1.3, "direct_absorption_at_589_nm_per_μm": 31, "efficiency_of_an_ideal_solar_cell_0.5_μm_thick_by_direct_absorption_percent": 23.3}, "ground_state": {"method": "r²SCAN+U", "program": "dft", "energy_above_hull_meV_per_atom": 89, "magnetic_order": "antiferromagnetic", "kind_of_order_is_decided_in_this_method": false}, "notes_on_the_results": {"notes": ["Every transition is moved up by 0.70 eV, which makes the least direct gap 1.18 eV, as in HSE06. The band gap in HSE06 is 0.94 eV, and without phonons nothing is absorbed between the two.", "The transition across r²SCAN+U's least direct gap is forbidden or nearly so: its Kane energy 2|p|²/m is under 0.01 eV. No transition at that point up to 3.0 eV higher has a mean Kane energy of 1 eV.", "The polarisations' onsets lie close together: their spread, from where one reaches 1 per μm to where all do, is 0.03 eV.", "Up to 8 eV, the mean ε₂, smoothed, has peaks of 7.5 at 1.4 eV, 7.3 at 2.0 eV and 6.9 at 7.1 eV.", "Light of 589 nm lies above the direct gap, so the index there is the real part of a complex one, which we haven't tested and which can change fast with the wavelength. The mean index doesn't rise from 656 nm to 486, where it is 3.11 and 1.97, so it has no Abbe number.", "Sunlight (AM1.5G) offers 51.3 mA/cm² above the band gap of 0.94 eV, of which a film 500 nm thick on a mirror, with no reflection at its front, absorbs 39.0 by direct transitions. With only the radiative loss of a perfect absorber with that gap, a film's efficiency would be 23.3%. That is as uncertain as the absorption near the edge.", "The shift exceeds the gap that it corrects, so the strength of the absorption near the edge is uncertain. Where that absorption is strong, the index is uncertain too, even at long wavelengths. In a magnet one shift for all transitions is crude, and those within an ion's own shell, which colour many such crystals, are missing. Its magnetic order, with its orbitals, has less symmetry than the given structure, and so adds to any difference between polarisations. Domains, or warmth, would average that part out. If p, d or f levels of Bi form a band edge, spin–orbit coupling mixes them, which can brighten a weak or forbidden transition, though not one that parity forbids.", "The order of its spins splits polarisations that the given structure makes alike, so the spread of the onsets is unsure, and the birefringence may owe something to that order.", "The remaining notes are on the crystal's structure and ground state.", "The magnetic order is undecided, since the states that were compared may fill their orbitals differently."]}, "run_times": {"this_property": ["HSE06 single point with band energies (20 atoms, 32 k-points, bands at 4 k-points, spin-polarised): 1.8 min on 16 vCPUs (AMD EPYC).", "PBEsol+U single point, 2 runs (20 atoms, 12 k-points, spin-polarised): 9 to 10 s each on 4 vCPUs (AMD EPYC).", "PBEsol+U search for the lowest filling of the orbitals (20 atoms, 12 k-points, spin-polarised, light settings): 8 s on 4 vCPUs (AMD EPYC).", "HSE06 single point with band energies (20 atoms, 32 k-points, bands at 4 k-points, spin-polarised): 5.1 min on 16 vCPUs (AMD EPYC).", "r²SCAN+U single point with independent-particle optics, 2 runs (20 atoms, 196 k-points, spin-polarised): 80 s (1 k-point for the optics, 33 empty bands) and 26 min (64 empty bands) on 16 vCPUs (AMD EPYC).", "Together these used 9.0 vCPU-hours."]}}